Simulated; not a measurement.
{"formula": "CuAl2", "space_group": "Fm-3m", "property": "optical response and colour of a metal", "method": {"name": "r²SCAN", "program": "dft", "known_error": "In our tests on 21 metals, its reflectance near 633 nm missed the measured one by 4 percentage points in the median, but by 19 to 28 in copper, TiN and AuAl₂, and in an earlier test by 38 in VN."}, "notes": ["The spectrum is that of independent particles, without local fields or spin–orbit coupling. The free electrons' damping isn't calculated, but taken as 0.1 eV. The transitions between bands are smeared by 0.1 eV, and their lifetimes, which would smooth peaks and dips, are left out.", "A reflectance is a flat surface's at normal incidence, and the colour is that of its mirror reflection in daylight. They and ε are means over polarisations. The film is free-standing and has that mean ε, and the sunlight is AM1.5G. The sphere is far smaller than the wavelength, and a value for a range is a mean over photon energy. The dip is the lowest clear local minimum from 390 to 750 nm, and its place is only rough.", "r²SCAN puts the filled d bands of Cu too high, so any transitions from them begin too low, in a true metal by some tenths of an eV.", "The lowest plasmon is taken as the first energy at which ε₁ rises through zero with an ε₂ under 2, or under 5 if that zero is sharp. The strongest peak of energy loss can lie far higher."], "caution": "The crystal's structure or ground state is in some doubt; see the notes after the results.", "values": {"unscreened_plasma_energy_of_free_electrons_eV": 8.18, "lowest_plasmon_eV": 1.93, "interband_onset_eV": null, "width_of_clear_window_above_plasmon_eV": 0.0, "reflectance_percent": {"450 nm": 63, "550 nm": 33, "633 nm": 25, "650 nm": 32}, "permittivity_at_633_nm": {"ε1": 0.98, "ε2": 4.4}, "dip_in_reflectance": {"wavelength_nm": 620, "reflectance_percent": 23}, "interband_ε2": {"0.5 eV": 33, "0.75 eV": 12, "1 eV": 4.0, "1.25 eV": 1.9, "1.5 eV": 1.2, "2 eV": 3.8, "3 eV": 35, "5 eV": 4.6}, "colour_CIELAB": {"L*": 65, "a*": 2, "b*": -30, "C*": 31}, "sunlight_absorbed_by_an_opaque_piece_percent": 29, "daylight_through_a_10_nm_film_percent": 45, "absorption_of_a_small_sphere_in_water_um2_per_um3": {"400 to 700 nm": 13, "700 to 1350 nm": 5.0}, "mean_interband_ε2_from_800_to_2500_nm": 8.4}, "structure": {"cell": {"a": 5.735}, "sites": [["Cu", "4a", 0, 0, 0], ["Al", "8c", 0.25, 0.25, 0.25]], "relaxed_in": "r²SCAN", "starting_structure": "a calculated one from the Materials Project"}, "ground_state": {"method": "r²SCAN", "program": "dft", "energy_above_hull_meV_per_atom": 0, "magnetic_order": "none"}, "notes_on_the_results": {"notes": ["With the transitions between bands, the lowest plasmon lies at 1.93 eV, where the mean ε₁ rises through zero and ε₂, with the free electrons' part, is 4.2. With such a loss a zero counts only if its width is under a fifth of its energy, and this one's width is 0.27 eV, which depends on the assumed damping.", "Up to 8 eV, the mean ε₂ of the transitions between bands has a local peak of 42 at 2.8 eV. It is already over 1 at 0.3 eV, the lowest energy that is looked at, so no onset is given. It is over 1 at the plasmon, so no clear window, in which it would stay under 1, opens there.", "Between 0.5 and 5 eV, a small sphere of it in water absorbs with its most prominent peak at 1.81 eV, where its cross-section for each volume is 55 μm² per μm³ and ε is −3.8 + 3.5i. By 5 eV that cross-section has risen further, to 80. The sphere's plasmon needs ε₁ near −3.5 and a small ε₂.", "The remaining notes are on the crystal's structure and ground state.", "Learned potentials relaxed some other structures of this formula and put them higher, and DFT didn't calculate them, so one may still be lower."]}, "run_times": {"this_property": ["r²SCAN single point with independent-particle optics (3 atoms, 11×11×11 k-mesh, 15 empty bands): 11 s on 4 vCPUs (AMD EPYC)."]}}